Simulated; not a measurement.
{"formula": "WS2", "space_group": "P6_3/mmc", "property": "point defect", "of": {"defect": "Ta on W's site"}, "method": {"name": "r²SCAN+rVV10 supercell at one k-point, searched from several starting structures in PBEsol, corrected for its size, and set against HSE06's band edges, with the energies of the states that are stable or nearly so from a larger supercell of 114 atoms", "program": "VASP 6.6.1, with our DFT code for the band edges and the permittivity, and pydefect 0.10.1 for the correction", "known_error": "Twenty-four acceptors' levels were 0.26 eV from measured ones on average, and mostly too deep; formation energies were 0.5 eV off for Schottky and Frenkel pairs, nearly all in halides, and a like calculation of neutral oxygen vacancies was 0.8 eV off; those tests had no larger supercell, with which 21 acceptors' error fell from 0.22 to 0.16 eV."}, "notes": ["Charges from +1 to −1 were calculated, in a supercell of 54 atoms whose images lie 9.5 Å apart. There, at one mean-value k-point, away from Γ, VASP relaxed nine defect structures with PBEsol, and then, with r²SCAN+rVV10, the best at each charge that the defect held. A relaxation stops, often at its first step in the second functional, once it is predicted to gain under 4 meV more in the first or 8 meV in the second, and that gain is counted. One that runs out of steps may have up to 50 meV left. The size correction (after Kumagai and Oba) uses a static permittivity of 5.4 to 13.3 by axis.", "Where Ta has a partly filled d or f shell, its levels are less sure, since r²SCAN misplaces such a shell.", "Only the nearest neighbours are listed, so longer bonds may be left out.", "The remaining notes are on the crystal's structure and ground state.", "The gap in r²SCAN+rVV10 is typically 20 to 30% too narrow, by our tests."], "caution": "Some of these results are doubtful; see the notes after them.", "values": {"host_band_gap_eV": 1.58, "stable_charges": [0, -1], "transition_levels": [{"charges": "0/-1", "above_valence_band_eV": 0.09, "below_conduction_band_eV": 1.48, "kind": "shallow acceptor"}], "formation_energy_with_fermi_level_at_valence_band_top_eV": {"0": 0.12, "-1": 0.22}, "formation_energy_with_fermi_level_in_mid_gap_eV": -0.57, "growth_for_these_energies": {"favours_the_defect": "most", "chemical_potentials_from_elements_at_0_K_eV": {"Ta": -2.59, "W": -1.71}, "in_equilibrium_with": ["solid TaS₂ from the Materials Project"]}}, "structure": {"cell": {"a": 3.17, "c": 12.492}, "sites": [["W", "2c", "1/3", "2/3", 0.25], ["S", "4f", "1/3", "2/3", 0.6249]], "relaxed_in": "r²SCAN+rVV10", "starting_structure": "a measured one from the Crystallography Open Database"}, "ground_state": {"method": "r²SCAN+rVV10", "program": "our DFT code", "energy_above_hull_meV_per_atom": 0, "magnetic_order": "none"}, "notes_on_the_results": {"notes": ["Aligned by the mean electrostatic potential, HSE06's valence-band top lies 0.23 eV below r²SCAN+rVV10's, and its conduction-band bottom 0.20 eV above r²SCAN+rVV10's, whose gap is 1.15 eV with the supercell's settings. These values leave out spin–orbit coupling, which narrows the ground state's gap by 0.05 eV. Unless it is said below, a deep level stays put while those edges move, so its depth changes by that edge's shift.", "With r²SCAN+rVV10, VASP also relaxed the states that are stable or nearly so in a larger supercell, of 114 atoms whose images lie 13.8 Å apart, and corrected them likewise. That changed their energies by −0.06 eV at 0 and −0.06 eV at −1. The results include those changes, while the structures and any other state's energy are the first cell's. Counting from the valence-band top, the first cell alone gave (0/−1) shallow, about 0.094 eV from the valence-band top by a hydrogen-like model.", "The level (0/−1) is shallow: no deeper state of its hole was found by a search that began in PBEsol, and a hydrogen-like model with a calculated band mass of 0.67 free-electron masses binds it by roughly 0.094 eV.", "At a charge of −1, it has 6 S at 2.44 Å, where W had 6 S at 2.41 Å.", "With the Fermi level at the valence-band top, the formation energy is 0.53 eV at a charge of +1. By these runs that charge is never stable, and in a larger cell the defect may not keep it.", "With the Fermi level less than 1.36 eV below the conduction-band bottom its energy is below zero, so it would form until it had pushed the Fermi level back."]}, "run_times": {"this_property": ["Our DFT code, r²SCAN single point, 2 runs (6 atoms): 5 s (98 k-points) and 5 s (432 k-points) on 4 vCPUs (AMD EPYC).", "Our DFT code, r²SCAN single point with band energies, 4 runs (6 atoms): from 4 s (98 k-points, bands at 7 k-points) to 5 s (98 k-points, bands at 21 k-points) on 4 vCPUs (AMD EPYC), summing to 18 s.", "Our DFT code, HSE06 single point with band energies (6 atoms, 243 k-points, bands at 4 k-points): 33 s on 16 vCPUs (AMD EPYC).", "Our DFT code, r²SCAN DFPT Γ-point phonons, permittivity and Born charges with their ground state (6 atoms, 243 k-points, 243-point k-mesh for the density and further k-points of its own for the field's response): 18 s on 16 vCPUs (AMD EPYC).", "pydefect, finite-size charge corrections, 10 runs: 2 to 3 s each on 4 vCPUs (AMD EPYC), summing to 21 s.", "Its runs, timed or not, include those on the perfect crystal, and any on an element, but not those behind its hull of competing phases."]}}